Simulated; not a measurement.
{"formula": "La4AsP2S", "space_group": "Imma", "property": "plasma frequency and Fermi velocity", "method": {"name": "r²SCAN+rVV10", "program": "The DFT code and BoltzTraP2 26.3.1", "known_error": "In our tests on 28 metals, its plasma frequencies missed the measured ones by 13% in the median and were mostly too high, most of all in the magnets Fe and FeSn, at 1.7 and 2.6 times the measured."}, "notes": ["BoltzTraP2 interpolated the bands from 512 irreducible k-points. The sums over the Fermi surface are at 300 K, without spin–orbit coupling. The plasma frequency is Drude's, unscreened. All electrons are taken to have one mean free path λ, which isn't calculated. Correlations that make electrons heavier are left out."], "values": {"plasma_frequency_eV": 3.37, "rms_fermi_velocity_1e5_m_per_s": 6.83, "resistivity_times_mean_free_path_1e-16_ohm_m2": 29.8, "lowest_plasma_frequency_eV": 3.36, "highest_plasma_frequency_eV": 3.38, "resistivity_times_mean_free_path_along_best_axis_1e-16_ohm_m2": 29.3, "resistivity_times_mean_free_path_along_worst_axis_1e-16_ohm_m2": 30.5}, "structure": {"cell": {"a": 8.538, "b": 8.543, "c": 12.064}, "sites": [["La", "8h", 0, 0.0038, 0.7515], ["La", "8i", 0.2458, 0.25, 0.998], ["As", "4c", 0.25, 0.25, 0.25], ["P", "4a", 0, 0, 0], ["P", "4d", 0.25, 0.25, 0.75], ["S", "4b", 0, 0, 0.5]], "relaxed_in": "r²SCAN+rVV10", "starting_structure": "a calculated one from the Alexandria database"}, "ground_state": {"method": "r²SCAN+rVV10", "program": "dft", "energy_above_hull_meV_per_atom": 5, "magnetic_order": "none"}, "notes_on_the_results": {"notes": ["The plasma frequency is 3.38 eV along b, 3.36 along a and 3.36 along c, with a root mean square of 3.37. On their own k-mesh, these sums have 0.26 states per eV and atom at the Fermi level.", "The resistivity times λ is 29.3 × 10⁻¹⁶ Ω m² along b, 29.5 along a and 30.5 along c, with a harmonic mean of 29.8."]}, "run_times": {"this_property": ["r²SCAN+rVV10 single point with band energies, 7 runs (16 atoms, 5×5×5 k-mesh): from 18 s (bands at 38 k-points) to 63 s (bands at 512 k-points) on 16 vCPUs (AMD EPYC), summing to 4.3 min.", "BoltzTraP2, band interpolation and Boltzmann transport, 4 runs (16 atoms, 4 bands): from 3 s (38 irreducible k-points) to 4 s (512 irreducible k-points) on 4 vCPUs (AMD EPYC), summing to 13 s.", "Together these used 70 vCPU-minutes."]}}